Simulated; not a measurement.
{"formula": "Y5Ru2Sn", "space_group": "I4/mcm", "property": "Bader charges", "method": {"name": "r²SCAN, with Bader's analysis of the density", "program": "our DFT code", "known_error": "In our tests on over 100 crystals, our DFT code's and VASP's mean charges of an element differed by 0.01 e in the median, and by about 0.3 e at most, in perchlorates, where our DFT code's match a calculation with all the electrons."}, "notes": ["A Bader charge is not an oxidation state: in a salt it's usually smaller, and in an alloy it also counts how the atoms share the space.", "Our own script averages the atoms' charges, and gives any maximum of the density on a bond between two like atoms of a non-metal or metalloid to those atoms.", "Electrons between the atoms, as in an electride, count as an atom's unless the density has a maximum there.", "The values leave out spin–orbit coupling."], "caution": "The crystal's structure or ground state is in some doubt; see the notes after the results.", "values": {"mean_charges_e": {"Y": 1.39, "Ru": -2.33, "Sn": -2.26}, "mean_basin_volumes_Å3": {"Y": 18.8, "Ru": 32.0, "Sn": 44.8}}, "structure": {"cell": {"a": 7.693, "c": 13.709}, "sites": [["Y", "4c", 0, 0, 0], ["Y", "16l", 0.1601, 0.6601, 0.1336], ["Ru", "8h", 0.3611, 0.8611, 0], ["Sn", "4a", 0, 0, 0.25]], "relaxed_in": "r²SCAN", "starting_structure": "a calculated one from the Alexandria database"}, "ground_state": {"method": "r²SCAN", "program": "our DFT code", "energy_above_hull_meV_per_atom": 22, "magnetic_order": "ferromagnetic", "kind_of_order_is_decided_in_this_method": false}, "notes_on_the_results": {"notes": ["The remaining notes are on the crystal's structure and ground state.", "The magnetic order is undecided, since the lowest states are too close to rank with confidence. DFT often gives a metal weak moments that the real one lacks, so this one's may not be real."]}, "run_times": {"this_property": ["Our DFT code, r²SCAN single point with Bader charges (16 atoms, 245 k-points, spin-polarised): 48 s on 16 vCPUs (AMD EPYC)."]}}